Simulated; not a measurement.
{"series": "A metal's adatom takes a ligand from the terrace and desorbs (the metal and its face: Mo on Mo(110); the element that it takes: F; the atoms of that element that it already has: 2; its other ligands, which are O atoms: 1)", "what_changes": "the atoms of that element on the cell's terrace", "about": "These values are gathered from the members' own records, and the series may have further members that aren't given here. A pair of members is compared in the methods that have both. The methods disagree on it if two put it in opposite orders, each by more than any stated margin, and it's otherwise too close to tell if one is within that margin. Signs are counted likewise. A percentage is null where the mean size is within the margin. Agreement between methods doesn't show that they're right.", "quantities": [{"quantity": "the barrier to the ligand's uptake, from the lowest earlier minimum, in eV", "methods_and_checks": ["Plane-wave PAW DFT on slabs in the DFT code, with no zero-point terms. A learned potential proposed the structures, r²SCAN+rVV10 converged them, and any other method is a single point on those. This sort of step hasn't been checked against measurements. In a related check of 14 measured bonds of H, O, Cl and I atoms to metals, r²SCAN+rVV10 overbound by a mean 12% (28% in the four with a halogen), where RPBE erred by 5%. RPBE has no dispersion term, so can put a state that dispersion binds, as it does a large adsorbed molecule, far too high. The methods' agreement is therefore also counted without it. Each member's path starts from just one arrangement. So a difference of several tenths of an eV, or as much as a barrier itself, may only reflect the side from which the ligand comes, or a missed path."], "members": [{"member": "1", "note": "Its own record lists a doubt. It counts from a form of the surface 0.18 eV below the prepared one. The barrier counts from before a move of 2.6 Å to the path's start, whose own saddle wasn't located. Its path ends 0.24 eV above the lowest adsorbed product found. ", "r²SCAN+rVV10": 0.71, "rev-vdW-DF2": 0.68, "RPBE": 0.71}, {"member": "4", "note": "Its own record lists a doubt. It counts from a form of the surface 0.23 eV below the prepared one. The barrier counts from before a move of 2.5 Å to the path's start, whose own saddle wasn't located. Its path ends 0.40 eV above the lowest adsorbed product found. ", "r²SCAN+rVV10": 0.71, "rev-vdW-DF2": 0.65, "RPBE": 0.66}, {"member": "9", "note": "Its own record lists a doubt. One of its adsorbed product's ligands still sits in a hollow of the terrace. Its path ends 0.41 eV above the lowest adsorbed product found.", "r²SCAN+rVV10": 0.54, "rev-vdW-DF2": 0.5, "RPBE": 0.53}], "agreement": {"margin": 0.03, "all methods but RPBE": {"on_each_member's_sign": {"agree": 3, "disagree": 0}, "on_each_pair's_order": {"agree": 2, "disagree": 0, "too_close_to_tell": 1}}, "all methods": {"on_each_member's_sign": {"agree": 3, "disagree": 0}, "on_each_pair's_order": {"agree": 2, "disagree": 0, "too_close_to_tell": 1}}, "rev-vdW-DF2 against r²SCAN+rVV10": {"on_each_member's_sign": {"agree": 3, "disagree": 0}, "on_each_pair's_order": {"agree": 2, "disagree": 0, "too_close_to_tell": 1}, "mean_difference": -0.0433, "mean_absolute_difference_as_percent_of_the_mean_size": 6.6, "mean_absolute_difference_in_changes_between_members_as_percent_of_their_mean_size": 17.6}, "RPBE against r²SCAN+rVV10": {"on_each_member's_sign": {"agree": 3, "disagree": 0}, "on_each_pair's_order": {"agree": 2, "disagree": 0, "too_close_to_tell": 1}, "mean_difference": -0.02, "mean_absolute_difference_as_percent_of_the_mean_size": 3.1, "mean_absolute_difference_in_changes_between_members_as_percent_of_their_mean_size": 29.4}}}, {"quantity": "the reaction energy of the ligand's uptake, to the lowest adsorbed product found, in eV", "methods_and_checks": ["Plane-wave PAW DFT on slabs in the DFT code, with no zero-point terms. A learned potential proposed the structures, r²SCAN+rVV10 converged them, and any other method is a single point on those. This sort of step hasn't been checked against measurements. In a related check of 14 measured bonds of H, O, Cl and I atoms to metals, r²SCAN+rVV10 overbound by a mean 12% (28% in the four with a halogen), where RPBE erred by 5%. RPBE has no dispersion term, so can put a state that dispersion binds, as it does a large adsorbed molecule, far too high. The methods' agreement is therefore also counted without it."], "members": [{"member": "1", "note": "Its own record lists a doubt. It counts from a form of the surface 0.18 eV below the prepared one.", "r²SCAN+rVV10": 0.34, "rev-vdW-DF2": 0.24, "RPBE": 0.06}, {"member": "4", "note": "Its own record lists a doubt. It counts from a form of the surface 0.23 eV below the prepared one.", "r²SCAN+rVV10": 0.2, "rev-vdW-DF2": 0.13, "RPBE": 0.1}, {"member": "9", "note": "Its own record lists a doubt. One of its adsorbed product's ligands still sits in a hollow of the terrace.", "r²SCAN+rVV10": -0.05, "rev-vdW-DF2": -0.04, "RPBE": 0.06}], "agreement": {"margin": 0.03, "all methods but RPBE": {"on_each_member's_sign": {"agree": 3, "disagree": 0}, "on_each_pair's_order": {"agree": 3, "disagree": 0}}, "all methods": {"on_each_member's_sign": {"agree": 2, "disagree": 1}, "on_each_pair's_order": {"agree": 1, "disagree": 1, "too_close_to_tell": 1}}, "rev-vdW-DF2 against r²SCAN+rVV10": {"on_each_member's_sign": {"agree": 3, "disagree": 0}, "on_each_pair's_order": {"agree": 3, "disagree": 0}, "mean_difference": -0.0533, "mean_absolute_difference_as_percent_of_the_mean_size": 30.5, "mean_absolute_difference_in_changes_between_members_as_percent_of_their_mean_size": 28.2}, "RPBE against r²SCAN+rVV10": {"on_each_member's_sign": {"agree": 2, "disagree": 1}, "on_each_pair's_order": {"agree": 1, "disagree": 1, "too_close_to_tell": 1}, "mean_difference": -0.09, "mean_absolute_difference_as_percent_of_the_mean_size": 83.1, "mean_absolute_difference_in_changes_between_members_as_percent_of_their_mean_size": 100.0}}}, {"quantity": "the desorption energy of the lowest adsorbed product found, in eV", "methods_and_checks": ["Plane-wave PAW DFT on slabs in the DFT code, with no zero-point terms. A learned potential proposed the structures, r²SCAN+rVV10 converged them, and any other method is a single point on those. This sort of step hasn't been checked against measurements. In a related check of 14 measured bonds of H, O, Cl and I atoms to metals, r²SCAN+rVV10 overbound by a mean 12% (28% in the four with a halogen), where RPBE erred by 5%. RPBE has no dispersion term, so can put a state that dispersion binds, as it does a large adsorbed molecule, far too high. The methods' agreement is therefore also counted without it."], "members": [{"member": "1", "note": "Its own record lists a doubt.", "r²SCAN+rVV10": 4.55, "rev-vdW-DF2": 4.23, "RPBE": 2.87}, {"member": "4", "note": "Its own record lists a doubt.", "r²SCAN+rVV10": 4.8, "rev-vdW-DF2": 4.38, "RPBE": 2.83}, {"member": "9", "note": "Its own record lists a doubt. One of its adsorbed product's ligands still sits in a hollow of the terrace.", "r²SCAN+rVV10": 4.29, "rev-vdW-DF2": 3.7, "RPBE": 1.84}], "agreement": {"margin": 0.03, "all methods but RPBE": {"on_each_member's_sign": {"agree": 3, "disagree": 0}, "on_each_pair's_order": {"agree": 3, "disagree": 0}}, "all methods": {"on_each_member's_sign": {"agree": 3, "disagree": 0}, "on_each_pair's_order": {"agree": 2, "disagree": 1}}, "rev-vdW-DF2 against r²SCAN+rVV10": {"on_each_member's_sign": {"agree": 3, "disagree": 0}, "on_each_pair's_order": {"agree": 3, "disagree": 0}, "mean_difference": -0.443, "mean_absolute_difference_as_percent_of_the_mean_size": 9.8, "mean_absolute_difference_in_changes_between_members_as_percent_of_their_mean_size": 52.9}, "RPBE against r²SCAN+rVV10": {"on_each_member's_sign": {"agree": 3, "disagree": 0}, "on_each_pair's_order": {"agree": 2, "disagree": 1}, "mean_difference": -2.03, "mean_absolute_difference_as_percent_of_the_mean_size": 44.7, "mean_absolute_difference_in_changes_between_members_as_percent_of_their_mean_size": 151.0}}}, {"quantity": "the reaction energy, to the product in the gas, in eV", "methods_and_checks": ["Plane-wave PAW DFT on slabs in the DFT code, with no zero-point terms. A learned potential proposed the structures, r²SCAN+rVV10 converged them, and any other method is a single point on those. This sort of step hasn't been checked against measurements. In a related check of 14 measured bonds of H, O, Cl and I atoms to metals, r²SCAN+rVV10 overbound by a mean 12% (28% in the four with a halogen), where RPBE erred by 5%. RPBE has no dispersion term, so can put a state that dispersion binds, as it does a large adsorbed molecule, far too high. The methods' agreement is therefore also counted without it."], "members": [{"member": "1", "note": "Its own record lists a doubt. It counts from a form of the surface 0.18 eV below the prepared one.", "r²SCAN+rVV10": 4.9, "rev-vdW-DF2": 4.47, "RPBE": 2.93}, {"member": "4", "note": "Its own record lists a doubt. It counts from a form of the surface 0.23 eV below the prepared one.", "r²SCAN+rVV10": 5.0, "rev-vdW-DF2": 4.52, "RPBE": 2.93}, {"member": "9", "note": "Its own record lists a doubt. One of its adsorbed product's ligands still sits in a hollow of the terrace.", "r²SCAN+rVV10": 4.23, "rev-vdW-DF2": 3.66, "RPBE": 1.91}], "agreement": {"margin": 0.03, "all methods but RPBE": {"on_each_member's_sign": {"agree": 3, "disagree": 0}, "on_each_pair's_order": {"agree": 3, "disagree": 0}}, "all methods": {"on_each_member's_sign": {"agree": 3, "disagree": 0}, "on_each_pair's_order": {"agree": 2, "disagree": 0, "too_close_to_tell": 1}}, "rev-vdW-DF2 against r²SCAN+rVV10": {"on_each_member's_sign": {"agree": 3, "disagree": 0}, "on_each_pair's_order": {"agree": 3, "disagree": 0}, "mean_difference": -0.493, "mean_absolute_difference_as_percent_of_the_mean_size": 10.5, "mean_absolute_difference_in_changes_between_members_as_percent_of_their_mean_size": 18.2}, "RPBE against r²SCAN+rVV10": {"on_each_member's_sign": {"agree": 3, "disagree": 0}, "on_each_pair's_order": {"agree": 2, "disagree": 0, "too_close_to_tell": 1}, "mean_difference": -2.12, "mean_absolute_difference_as_percent_of_the_mean_size": 45.0, "mean_absolute_difference_in_changes_between_members_as_percent_of_their_mean_size": 45.5}}}]}